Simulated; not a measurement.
{"formula": "ZrO2", "space_group": "P4_2/nmc", "property": "point defect", "of": {"defect": "Sr on Zr's site"}, "method": {"name": "HSE06 supercell at one k-point, with the atoms relaxed from where r²SCAN left them after a search in PBEsol, and corrected for its size, with r²SCAN's changes of energy in a larger supercell of 144 atoms", "program": "VASP 6.6.1, with our DFT code for the band gap and the permittivities, and pydefect 0.10.1 for the correction", "known_error": "This sort of defect wasn't checked systematically, but donors' levels deeper than 0.1 eV were 0.3 eV from measured ones on average, and anion vacancies' 0.5 eV; those tests had no larger supercell and no relaxation in the hybrid. This method failed a later check on impurities of many sorts, though it would have passed without the cases in Ge. It missed 11 of 52 measured levels, and we allowed at most a fifth. With each missed one put at a band edge, it was off by 17% of the gap on average, and a guess of mid-gap by 24%. That leaves out 54 more, which it hadn't settled or hadn't been run for. Of the 33 in hosts other than Ge it missed 2, and was off by 9%, against that guess's 24%."}, "notes": ["Charges from 0 to −2 were calculated, in a supercell of 60 atoms whose images lie 9.6 Å apart. There, at one mean-value k-point, away from Γ, VASP relaxed 13 defect structures with PBEsol, and then, with r²SCAN, the best at each charge that the defect held. A relaxation stops, often at its first step in the second functional, once it is predicted to gain under 4 meV more in the first or 8 meV in the second, and that gain is counted. One that runs out of steps may have up to 50 meV left. The size correction (after Kumagai and Oba) uses a static permittivity of 18 to 75 by axis.", "This Sr has no valence electron left to give once the defect's charge is −2, so at 0 the further holes are on the host's atoms. Only the nearest neighbours are listed, so longer bonds may be left out.", "The remaining notes are on the crystal's structure and ground state.", "The gap in r²SCAN is typically 20 to 30% too narrow, by our tests."], "caution": "Some of these results are doubtful; see the notes after them.", "values": {"host_band_gap_eV": 5.72, "stable_charges": [0, -2], "further_charges_may_be_stable": true, "transition_levels": [{"charges": "0/-2", "above_valence_band_eV": 1.24, "below_conduction_band_eV": 4.48}]}, "structure": {"origin_choice": 2, "cell": {"a": 3.601, "c": 5.228}, "sites": [["Zr", "2a", 0.75, 0.25, 0.75], ["O", "4d", 0.25, 0.25, 0.0532]], "relaxed_in": "r²SCAN", "starting_structure": "a calculated one from the Materials Project"}, "ground_state": {"method": "r²SCAN", "program": "our DFT code", "energy_above_hull_meV_per_atom": 27, "magnetic_order": "none"}, "notes_on_the_results": {"notes": ["VASP then relaxed the perfect cell and three of the defect's structures in HSE06, on the same lattice. The perfect cell's atoms hardly moved. The valence-band top is the perfect cell's highest level, moved by r²SCAN's step from its k-point to the true top. The gap of 5.72 eV is HSE06's by our DFT code on r²SCAN's structure, plus the 0.01 eV by which relaxing widened it at the cell's k-point.", "With r²SCAN, VASP also relaxed the states that are stable or nearly so in a larger supercell, of 144 atoms whose images lie 12.7 Å apart, and corrected them likewise. That changed their energies by −0.27 eV at 0, +0.01 eV at −1 and +0.07 eV at −2. HSE06 wasn't run in that cell, and its energies at those charges are given the same changes. A still larger cell might move a level by up to as much again, either way.", "As the Fermi level rises through the gap, the defect's charge goes from 0 to −2. (0/−2) lies 1.24 eV above the valence-band top and 4.48 eV below the conduction-band bottom. It takes more than one electron at once (negative U), and there the charge −1 lies 0.30 eV higher. No positive state was found to be stable in the gap.", "Counting from the valence-band top, the study from r²SCAN's energies, in HSE06's gap of 5.71 eV on r²SCAN's structure, has (0/−2) at 1.11 eV.", "At a charge of −2, it has 8 O at 2.37 to 2.51 Å, where Zr had 8 O at 2.07 to 2.40 Å. At a charge of 0, it has 7 O at 2.22 to 2.48 Å, where Zr had 8 O at 2.07 to 2.40 Å (of which 1 O is now 2.73 Å away), and lies 0.3 Å off the site, and one O atom has moved 1.3 Å off its site, and two O have formed a bond of 1.44 Å.", "The defect's own relaxation in HSE06 gained 0.04 eV at 0, 0.03 eV at −1 and 0.01 eV at −2.", "The following capture's numbers are only for information, and aren't settled, since one of its two states isn't counted as stable. At a charge of 0 the defect can capture an electron from the conduction-band bottom, which frees 4.18 eV. The atoms then move, by 9.6 amu^½ Å in mass-weighted distance, and give 4.68 eV to phonons, which is more than that, so it gives off no light. Of that relaxation, 0.39 eV is the correction for the cell's size, mostly for the ions' polarisation beyond it. The motion and its forces are only those within the cell. By the forces that set off that motion, the phonons' mean energy is 40 meV, and so the Huang–Rhys factor is 118. The two states' parabolas cross 0.01 eV up, which is the classical barrier to capture without light. Any error in HSE06's gap passes into these energies. This capture is at the level (0/−1), 1.54 eV above the valence-band top and 4.18 eV below the conduction-band bottom. That isn't among the levels above, since the state at a charge of −1 misses being stable by 0.30 eV where it comes nearest. In that state, with one unpaired electron and 86% of the atoms' spin on two O, it has 8 O at 2.36 to 2.52 Å, where Zr had 8 O at 2.07 to 2.40 Å.", "No run was made at a positive charge, since the search stops where PBEsol shows no level of the defect's own for more holes, so such a state isn't ruled out.", "HSE06 often makes so wide a gap too narrow, by a few tenths of an eV or, in the widest, by over 2 eV, so levels may lie further from one edge or both than is given, and one just inside the true gap may be missed.", "The functionals r²SCAN and HSE06 agree that this defect can turn negative (an acceptor level), and that it is stable at a charge of 0 and −2. A level counts here however deep it is, and needn't dope the crystal. Further charges may be stable in each. The one level that can be compared is (0/−2): r²SCAN and HSE06 put it 19% and 22% of the way up their gaps, and differ by 3% of the gap. These results aren't independent: the hybrid starts from r²SCAN's structures and spins and tries no other charge, and r²SCAN takes HSE06's band edges. The defect wasn't calculated in DD-RSH-CAM.", "Across a series of dopants on Zr's site in this crystal, r²SCAN, HSE06 and DD-RSH-CAM mostly agree on the trend of the levels that all three give as values. Among 11 dopants, 37 pairs of those levels have the same charges and lie at least 5% of the gap apart in some functional, and all three put 35 of these pairs in the same order. That leaves out any level that one of them doesn't settle, on which they may agree less. On whether a dopant can turn positive, negative, both or neither anywhere in the gap, they agree for 9 of the 9 whose stable charges all three give.", "The remaining notes are on the crystal's structure and ground state.", "The crystal lies 27 meV per atom above another structure of this formula, a measured one (COD 2300296) in space group P2_1/c."]}, "run_times": {"this_property": ["Our DFT code, r²SCAN single point (6 atoms, 150 k-points): 6 s on 4 vCPUs (Intel Xeon).", "Our DFT code, HSE06 single point with band energies (6 atoms, 72 k-points, bands at 4 k-points): 11 s on 16 vCPUs (AMD EPYC).", "Our DFT code, r²SCAN single point with band energies (6 atoms, 256 k-points, bands at 4 k-points): 9 s on 4 vCPUs (Intel Xeon).", "Our DFT code, r²SCAN DFPT Γ-point phonons, permittivity and Born charges with their ground state (6 atoms, 150 k-points, further k-points of its own for the field's response): 19 s on 4 vCPUs (AMD EPYC).", "pydefect, finite-size charge corrections, 22 runs: 2 to 3 s each on 4 vCPUs, summing to 46 s.", "Its runs, timed or not, include those on the perfect crystal, and the semilocal search for the defect's structures."]}}